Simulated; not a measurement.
{"formula": "CsYGeSe3", "space_group": "P2_1/m", "property": "effective masses", "method": {"name": "r²SCAN+rVV10 without spin–orbit coupling or phonons, as the bare bands' conductivity masses, averaged over each edge's carriers at 300 K", "program": "The DFT code and BoltzTraP2 26.3.1", "known_error": "In our tests against HSE06 with spin–orbit coupling, r²SCAN's mean masses were 8% off for the electrons of 12 semiconductors and 13% off for the holes of nine, which were mostly too light."}, "notes": ["A carrier's mass is the harmonic mean over directions.", "The distance to the next band is the least at one k-point, among the states within 0.1 eV of the edge.", "Coordinates of k are in the reciprocal axes of the conventional cell.", "The remaining notes are on the crystal's structure and ground state.", "The gap in r²SCAN+rVV10 is typically 20 to 30% too narrow, by our tests."], "structure": {"cell": {"a": 9.073, "b": 4.038, "c": 11.424, "beta": 112.48}, "sites": [["Cs", "2e", 0.2323, 0.25, 0.2782], ["Y", "2e", 0.6322, 0.25, 0.1563], ["Ge", "2e", 0.1257, 0.25, 0.5578], ["Se", "2e", 0.1226, 0.25, 0.7708], ["Se", "2e", 0.6032, 0.25, 0.9014], ["Se", "2e", 0.6772, 0.25, 0.4207]], "relaxed_in": "r²SCAN+rVV10", "starting_structure": "a calculated one from the Alexandria database"}, "values": {"electron_mass_mₑ": 0.44, "electron_masses_by_direction_mₑ": {"along b": 0.16, "at 4° from a": 2.2, "at 4° from the normal to the ab plane": 26}, "electron_density_of_states_mass_mₑ": 1.4, "effective_density_of_conduction_states_at_300_K_per_cm3": 4e+19, "conduction_bottom_at": "Γ", "distance_to_the_next_conduction_band_eV": 0.85, "hole_mass_mₑ": 0.92, "hole_masses_by_direction_mₑ": {"along b": 0.44, "along [101]": 1.1, "at 13° from [10−1]": 22}, "hole_density_of_states_mass_mₑ": 2.5, "effective_density_of_valence_states_at_300_K_per_cm3": 9.9e+19, "valence_top_at": "near k = (0.03, 0.1, −0.04)", "distance_to_the_next_valence_band_eV": 0.4}, "ground_state": {"method": "r²SCAN+rVV10", "program": "dft", "energy_above_hull_meV_per_atom": 24, "magnetic_order": "none"}, "run_times": {"this_property": ["r²SCAN+rVV10 single point with band energies, 6 runs (12 atoms, 30 k-points): from 7 s (bands at 46 k-points) to 25 s (bands at 320 k-points) on 16 vCPUs, summing to 1.8 min.", "r²SCAN+rVV10 single point with band energies (12 atoms, 30 k-points, bands at 1 k-point): 16 s on 4 vCPUs (Intel Xeon).", "BoltzTraP2, band interpolation and Boltzmann transport (12 atoms, 3 bands, 683 irreducible k-points): 16 s on 4 vCPUs (Intel Xeon).", "Together these used 31 vCPU-minutes."]}}